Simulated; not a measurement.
{"formula": "ZnO", "space_group": "F-43m", "property": "point defect", "of": {"defect": "F on O's site"}, "method": {"name": "r²SCAN supercell at one k-point, searched from several starting structures in PBEsol, corrected for its size, and set against HSE06's band edges", "program": "VASP 6.6.1, with our DFT code for the band edges and the permittivity, and pydefect 0.10.1 for the correction", "known_error": "Twenty donors' levels were 0.15 eV from measured ones on average, but the seven deeper than 0.1 eV were 0.4 off and the worst 1.4; formation energies were 0.5 eV off for Schottky and Frenkel pairs, nearly all in halides, and a like calculation of neutral oxygen vacancies was 0.8 eV off."}, "notes": ["Charges from +1 to −1 were calculated, in a supercell of 54 atoms whose images lie 9.7 Å apart. There, at one mean-value k-point, away from Γ, VASP relaxed seven defect structures with PBEsol, and then, with r²SCAN, the best at each charge that the defect held. A relaxation stops, often at its first step in the second functional, once it is predicted to gain under 4 meV more in the first or 8 meV in the second, and that gain is counted. One that runs out of steps may have up to 50 meV left. The size correction (after Kumagai and Oba) uses a static permittivity of 9.3.", "The remaining notes are on the crystal's structure and ground state.", "A real form can lie above another if it is made at high pressure or temperature. DFT can also misrank two forms, as r²SCAN puts rutile above anatase, and hcp Co above bcc.", "The gap of an oxide of Zn, Cd, In or tetravalent Sn in r²SCAN is often half the real one."], "caution": "Some of these results are doubtful; see the notes after them.", "structure": {"cell": {"a": 4.553}, "sites": [["Zn", "4a", 0, 0, 0], ["O", "4c", 0.25, 0.25, 0.25]], "relaxed_in": "r²SCAN", "starting_structure": "a calculated one from the Materials Project"}, "values": {"host_band_gap_eV": 2.4, "stable_charges": [1, 0], "further_charges_may_be_stable": true, "transition_levels": [{"charges": "+1/0", "above_valence_band_eV": 2.37, "below_conduction_band_eV": 0.03, "kind": "shallow donor"}], "formation_energy_with_fermi_level_at_valence_band_top_eV": {"+1": -2.01, "0": 0.36}, "formation_energy_with_fermi_level_in_mid_gap_eV": -0.81, "growth_for_these_energies": {"favours_the_defect": "most", "chemical_potentials_from_elements_at_0_K_eV": {"F": -3.89, "O": -3.25}, "in_equilibrium_with": ["elemental Zn", "solid ZnF₂ from the Materials Project"]}}, "ground_state": {"method": "r²SCAN", "program": "our DFT code", "energy_above_hull_meV_per_atom": 9, "magnetic_order": "none"}, "notes_on_the_results": {"notes": ["Aligned by the mean electrostatic potential, HSE06's valence-band top lies 0.91 eV below r²SCAN's, and its conduction-band bottom 0.37 eV above r²SCAN's, whose gap is 1.13 eV with the supercell's settings. Unless it is said below, a deep level stays put while those edges move, so its depth changes by that edge's shift.", "The level (+1/0) is shallow: no deeper state of its electron was found by a search that began in PBEsol, and a hydrogen-like model with a calculated band mass of 0.19 free-electron masses binds it by roughly 0.031 eV.", "At a charge of +1, it has 4 Zn at 2.16 Å, where O had 4 Zn at 1.97 Å.", "At a charge of −1 the extra electrons spread widely from each of the search's usual starting structures that settled in PBEsol, whose conduction band lies too low. So three distorted starting structures were relaxed again at a k-point where that band lies 0.98 eV higher. None gave a settled structure with those electrons localised in the gap. A DX centre isn't ruled out.", "F₂ and O₂ are taken as no richer than at 1000 K and 1 bar, and all else is at 0 K. With the Fermi level less than 2.01 eV above the valence-band top its energy is below zero, so it would form until it had pushed the Fermi level back.", "Only the nearest neighbours are listed, so longer bonds may be left out. HSE06 often makes so wide a gap too narrow, by a few tenths of an eV or, in the widest, by over 2 eV, so levels may lie further from one edge or both than is given, and one just inside the true gap may be missed. The edges' error also passes into the formation energies of charged states, and of those with a shallow or localised carrier.", "The remaining notes are on the crystal's structure and ground state.", "The crystal lies 9 meV per atom above another structure of this formula, a measured one (COD 2300450) in space group P6_3mc."]}, "run_times": {"this_property": ["Our DFT code, r²SCAN single point (2 atoms, 7×7×7 k-mesh): 4 s on 4 vCPUs (AMD EPYC).", "Our DFT code, HSE06 single point (2 atoms, 9×9×9 k-mesh): 6 s on 16 vCPUs (AMD EPYC).", "Our DFT code, r²SCAN single point with band energies (2 atoms, 9×9×9 k-mesh, bands at 4 k-points): 6 s on 4 vCPUs (Intel Xeon).", "Our DFT code, r²SCAN DFPT Γ-point phonons, permittivity and Born charges with their ground state (2 atoms, 10×10×10 k-mesh, further k-points of its own for the field's response): 13 s on 4 vCPUs (AMD EPYC).", "pydefect, finite-size charge corrections, 6 runs: 2 to 3 s each on 4 vCPUs (AMD EPYC), summing to 14 s.", "Its runs, timed or not, include those on the perfect crystal, and any on an element, but not those behind its hull of competing phases."]}}